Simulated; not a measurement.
{"formula": "Pd3Au2", "space_group": "P2_1/m", "property": "electric field gradients and quadrupole couplings", "method": {"name": "r²SCAN", "program": "our DFT code", "known_error": "These runs use our DFT code's usual PAW data, as the ground state did."}, "notes": ["The gradients are for atoms at rest. Vzz is the tensor's principal value of largest size. A coupling is the size of eQVzz/h, for the isotope's tabulated quadrupole moment Q (Stone, IAEA, INDC(NDS)-0833, 2021). A site's number counts its element's sites in the structure's order.", "Spin–orbit coupling is left out, which can move the gradients at and beside Au. In our tests it moved some heavy elements' by next to nothing, and Bi's in Bi₂Se₃ by over half.", "The gradients are those of the magnetic state, whose order, uneven filling of the orbitals or slight distortion can give a site a gradient or an asymmetry that the structure's symmetry forbids. Where it makes a site's atoms differ, the largest is given. An NQR line leaves out the hyperfine field of that order, which would split it."], "caution": "Some of these results are doubtful; see the notes after them.", "values": {"sites": {"Pd1": {"Vzz_1e21_V_per_m2": -1.41, "asymmetry": 0.27, "isotope": "105Pd", "quadrupole_coupling_size_MHz": 22.5, "highest_NQR_line_MHz": 6.66}, "Pd2": {"Vzz_1e21_V_per_m2": 0.72, "asymmetry": 0.12, "isotope": "105Pd", "quadrupole_coupling_size_MHz": 11.5, "highest_NQR_line_MHz": 3.44}, "Pd3": {"Vzz_1e21_V_per_m2": -1.72, "asymmetry": 0.49, "isotope": "105Pd", "quadrupole_coupling_size_MHz": 27.4, "highest_NQR_line_MHz": 7.88}, "Au1": {"Vzz_1e21_V_per_m2": 0.75, "asymmetry": 0.94, "Vzz_axis": "along b", "isotope": "197Au", "quadrupole_coupling_size_MHz": 9.96, "highest_NQR_line_MHz": 5.67}, "Au2": {"Vzz_1e21_V_per_m2": -0.65, "asymmetry": 0.45, "Vzz_axis": "at 27° to its shortest bond (to Pd)", "isotope": "197Au", "quadrupole_coupling_size_MHz": 8.53, "highest_NQR_line_MHz": 4.41}}}, "structure": {"cell": {"a": 4.858, "b": 4.688, "c": 7.427, "beta": 108.9}, "sites": [["Pd", "2e", 0.066, 0.25, 0.2987], ["Pd", "2e", 0.2676, 0.25, 0.7011], ["Pd", "2e", 0.8719, 0.25, 0.9024], ["Au", "2e", 0.4663, 0.25, 0.1013], ["Au", "2e", 0.6738, 0.25, 0.5047]], "relaxed_in": "r²SCAN", "starting_structure": "a calculated one from the Alexandria database"}, "ground_state": {"method": "r²SCAN", "program": "our DFT code", "energy_above_hull_meV_per_atom": 34, "magnetic_order": "ferromagnetic", "kind_of_order_is_decided_in_this_method": false}, "notes_on_the_results": {"notes": ["At Au1, a coarser mesh of k-points changes the gradient by 14%.", "At Au2, a coarser mesh of k-points changes the gradient by 17%.", "By Löwdin's projections in our DFT code, Au1's d orbitals hold 9.73 electrons, and dxy + dx²−y² − (dxz + dyz)/2 − dz² is −0.02, with z along the axis of Vzz; Au2's d orbitals hold 9.74 electrons, and dxy + dx²−y² − (dxz + dyz)/2 − dz² is +0.01, with z along the axis of Vzz. These counts move charge from anions to cations, so they compare only between sites with like neighbours, and to about 0.03 electron. A positive imbalance makes Vzz more positive, but uneven p orbitals, which aren't counted, often outweigh it.", "The gradient at Pd1, Pd2 and Pd3 is what is left of large parts that cancel. In our repeats of gradients over 0.3 × 10²¹ V/m² that passed our other checks, our DFT code's and VASP's sizes differed by over a quarter at 3 of 36 sites of Pd.", "The gradient at Au1 and Au2 is less sure than the known error says. Those of linear gold(I) were 11 to 38% too small, and those of square-planar gold(III) up to 1.9 mm/s off, most of all where the measured one is near zero.", "At Pd1, Pd2 and Pd3, a coarser mesh of k-points may change the gradient by up to a quarter, or by 0.04 × 10²¹ V/m² where it is small.", "Where the asymmetry is near 1, Vzz's sign and axis say little.", "The remaining notes are on the crystal's structure and ground state.", "The magnetic order is undecided, since the lowest states are too close to rank with confidence. DFT often gives a metal weak moments that the real one lacks, so this one's may not be real.", "We don't give the band gap with spin–orbit coupling, which is in doubt."]}, "run_times": {"this_property": ["Our DFT code, r²SCAN single point with electric field gradients (10 atoms, 2,448 k-points, spin-polarised): 3.0 min on 16 vCPUs (Intel Xeon).", "Our DFT code, r²SCAN single point with electric field gradients on a coarser k-mesh as a check (10 atoms, 1,200 k-points, spin-polarised): 2.2 min on 16 vCPUs (Intel Xeon).", "Our DFT code, r²SCAN single point (10 atoms, 560 k-points, spin-polarised): 77 s on 16 vCPUs (AMD EPYC).", "Together these used 1.7 vCPU-hours."]}}